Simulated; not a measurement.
{"formula": "Sr2MgIrGa2", "space_group": "Ibam", "property": "Mössbauer parameters", "of": {"nucleus": "193Ir"}, "method": {"name": "r²SCAN", "program": "dft", "known_error": "These runs use's own PAW data, which differ from the ground state's."}, "notes": ["Spin–orbit coupling is left out, which can move the gradients at and beside Ir. In our tests it moved some heavy elements' by next to nothing, and Bi's in Bi₂Se₃ by over half."], "structure": {"cell": {"a": 6.272, "b": 15.36, "c": 6.263}, "sites": [["Sr", "8j", 0.247, 0.1637, 0], ["Mg", "4a", 0, 0, 0.25], ["Ir", "4b", 0.5, 0, 0.25], ["Ga", "8j", 0.219, 0.4062, 0]], "relaxed_in": "r²SCAN", "starting_structure": "a calculated one from the Alexandria database"}, "values": {"sites": {"Ir": {"isomer_shift_mm_per_s": -0.04, "quadrupole_splitting_mm_per_s": 0.54, "Vzz_1e21_V_per_m2": 3.34, "asymmetry": 0.49, "Vzz_axis": "along a"}}}, "ground_state": {"method": "r²SCAN", "program": "dft", "energy_above_hull_meV_per_atom": 71, "magnetic_order": "none"}, "notes_on_the_results": {"notes": ["The parameters are for atoms at rest. Velocities are for the γ ray of 73 keV. The splitting has the sign of eQVzz, for the ground level's tabulated quadrupole moment Q of +751 mb (Stone, IAEA, INDC(NDS)-0833, 2021).", "By Löwdin's projections in the DFT code, Ir's d orbitals hold 8.12 electrons, and dxy + dx²−y² − (dxz + dyz)/2 − dz² is −0.11, with z along the axis of Vzz. These counts move charge from anions to cations, so they compare only between sites with like neighbours, and to about 0.03 electron. A positive imbalance makes Vzz more positive, but uneven p orbitals, which aren't counted, often outweigh it.", "The isomer shift is against Ir metal, from the density at the nucleus by a straight line that is fitted to the measured shifts of 7 sites. So few sites make the known error itself unsure, and five of them are complex ions, which we calculated in salts of our own choice."]}, "run_times": {"this_property": ["r²SCAN single point with electric field gradients (12 atoms, 600 k-points): 1.9 min on 4 vCPUs (Intel Xeon).", "r²SCAN single point with electric field gradients on a coarser k-mesh as a check (12 atoms, 288 k-points): 42 s on 4 vCPUs (Intel Xeon).", "r²SCAN single point (12 atoms, 288 k-points): 14 s on 16 vCPUs (AMD EPYC).", "Together these used 14 vCPU-minutes."]}}